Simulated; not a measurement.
{"formula": "SnO2", "space_group": "P4_2/mnm", "property": "point defect", "of": {"defect": "Be on Sn's site"}, "method": {"name": "DD-RSH-CAM supercell at one k-point, with the atoms relaxed from where r²SCAN left them after a search in PBEsol, and corrected for its size, with r²SCAN's changes of energy in a larger supercell of 144 atoms", "program": "VASP 6.6.1, with our DFT code for the band gap and the permittivities, and pydefect 0.10.1 for the correction", "known_error": "This sort of defect wasn't checked systematically, but donors' levels deeper than 0.1 eV were 0.4 eV from measured ones on average, and anion vacancies' 0.2 eV; those tests had no larger supercell and no relaxation in the hybrid. This method failed a later check on impurities of many sorts, though it would have passed without the cases in Ge. It missed 6 of 24 measured levels, and we allowed at most a fifth. With each missed one put at a band edge, it was off by 19% of the gap on average, and a guess of mid-gap by 28%. That leaves out 82 more, which it hadn't settled or hadn't been run for. Of the 17 in hosts other than Ge it missed 3, and was off by 14%, against that guess's 25%."}, "notes": ["Charges from +2 to −2 were calculated, in a supercell of 72 atoms whose images lie 9.5 Å apart. There, at one mean-value k-point, away from Γ, VASP relaxed 25 defect structures with PBEsol, and then, with r²SCAN, the best at each charge that the defect held. A relaxation stops, often at its first step in the second functional, once it is predicted to gain under 4 meV more in the first or 8 meV in the second, and that gain is counted. One that runs out of steps may have up to 50 meV left. The size correction (after Kumagai and Oba) uses a static permittivity of 9.6 to 11.9 by axis.", "This Be has no valence electron left to give once the defect's charge is −2, so at +2 the further holes are on the host's atoms. Only the nearest neighbours are listed, so longer bonds may be left out.", "In our tests on nine oxides of Zn, Cd or main-group metals, DD-RSH-CAM's gap was always wider than the measured one, by 0.7 eV on average. So this gap may be too wide, and levels may lie nearer one edge or both than is given.", "The remaining notes are on the crystal's structure and ground state.", "The gap of an oxide of Zn, Cd, In or tetravalent Sn in r²SCAN is often half the real one."], "caution": "Some of these results are doubtful; see the notes after them.", "structure": {"cell": {"a": 4.76, "c": 3.201}, "sites": [["Sn", "2a", 0, 0, 0], ["O", "4f", 0.3059, 0.3059, 0]], "relaxed_in": "r²SCAN", "starting_structure": "a measured one from the Crystallography Open Database"}, "values": {"host_band_gap_eV": 4.15, "stable_charges": null, "transition_levels": [{"charges": "+2/+1", "above_valence_band_eV": 2.15, "below_conduction_band_eV": 1.99}, {"charges": "+1/-1", "above_valence_band_eV": null, "below_conduction_band_eV": null}, {"charges": "-1/-2", "above_valence_band_eV": 2.87, "below_conduction_band_eV": 1.27}]}, "ground_state": {"method": "r²SCAN", "program": "our DFT code", "energy_above_hull_meV_per_atom": 0, "magnetic_order": "none"}, "notes_on_the_results": {"notes": ["VASP then relaxed the perfect cell and six of the defect's structures in DD-RSH-CAM, on the same lattice. The perfect cell's atoms moved by up to 0.01 Å, which gained 0.01 eV, and the defect's structures were given the same moves beforehand. The valence-band top is the perfect cell's highest level, moved by r²SCAN's step from its k-point to the true top. The gap of 4.15 eV is DD-RSH-CAM's by our DFT code on r²SCAN's structure, plus the 0.01 eV by which relaxing widened it at the cell's k-point. These values leave out spin–orbit coupling, which hardly changes the ground state's gap. DD-RSH-CAM's share of exact exchange falls from 100% at short range to 24% at long range, which is the inverse of the crystal's electronic permittivity, and is half way between at 0.3 Å.", "The study in r²SCAN has these doubts. The closed shell at a charge of 0 came out unstable beside a stable open one, from whose structure it wasn't started. So a lower form or spin of it may have been missed, and its energy and levels aren't settled. That charge may be the lowest in mid-gap, so the energy there isn't settled. By this method a hole also traps itself in the perfect crystal, by 0.19 eV, so no more than the rest of its depth binds it to the defect. The hybrid started only from its structures, so a level beside a charge of 0 isn't settled here either.", "With r²SCAN, VASP also relaxed the states that are stable or nearly so in a larger supercell, of 144 atoms whose images lie 13.5 Å apart, and corrected them likewise. That changed their energies by +0.03 eV at +2, 0.00 eV at +1, −0.01 eV at 0, +0.06 eV at −1 and −0.01 eV at −2. DD-RSH-CAM wasn't run in that cell, and its energies at those charges are given the same changes.", "As the Fermi level rises through the gap, the defect's charge seems to go from +2 to +1, then −1, then −2. (+2/+1) lies 2.15 eV above the valence-band top and 1.99 eV below the conduction-band bottom. (+1/−1) isn't settled, and came out 2.41 eV above the valence-band top and 1.73 eV below the conduction-band bottom. It takes more than one electron at once (negative U), and there the charge 0 lies 0.40 eV higher. (−1/−2) lies 2.87 eV above the valence-band top and 1.27 eV below the conduction-band bottom.", "Counting from the valence-band top, the study from r²SCAN's energies, in HSE06's gap of 2.8 eV, has (+2/+1) at 0.80 eV; (+1/−1) unsettled at 1.32 eV; (−1/−2) at 1.79 eV. That puts (+2/+1) 2.04 eV and (−1/−2) 1.05 eV below HSE06's conduction-band bottom. That study's energy at a charge of −1 isn't plain r²SCAN's, whose self-interaction tends to spread a carrier. The trapped hole's energy is taken from its orbital, as calculated in the same structure without that carrier. Not all of that study's levels are settled.", "At a charge of −2, it has 3 O at 1.58 to 1.65 Å, where Sn had 6 O at 2.06 Å (of which 3 O are now 2.78 to 2.84 Å away), and lies 0.9 Å off the site. At a charge of −1, with one unpaired electron and 89% of the atoms' spin on one O, it has 3 O at 1.59 to 1.68 Å, where Sn had 6 O at 2.06 Å (of which 3 O are now 2.73 to 2.83 Å away), and lies 0.9 Å off the site. At a charge of +1, with one unpaired electron and 68% of the atoms' spin on one O, it has 4 O at 1.59 to 1.77 Å, where Sn had 6 O at 2.06 Å (of which 2 O are now 2.54 to 2.77 Å away), and lies 0.8 Å off the site, and one O atom has moved 1.8 Å off its site, and two O have formed a bond of 1.33 Å. At a charge of +2, it has 4 O at 1.57 to 1.75 Å, where Sn had 6 O at 2.06 Å (of which 2 O are now 2.57 Å away), and lies 0.8 Å off the site, and one O atom has moved 1.8 Å towards the defect's site, and two O have formed a bond of 1.43 Å.", "At a charge of 0 it can rearrange, but the best such structure that was found misses being stable by 0.40 eV where it comes nearest: it has 4 O at 1.67 to 1.97 Å, where Sn had 6 O at 2.06 Å (of which 2 O are now 2.51 to 2.69 Å away), and lies 0.7 Å off the site, and one O atom has moved 1.2 Å off its site, and two O have formed a bond of 1.46 Å.", "The defect's own relaxation in DD-RSH-CAM gained 0.21 eV at +2, 0.26 eV at +1, 0.10 eV at 0, 0.11 eV at −1 and 0.20 eV at −2. With self-interaction taken out, the study in r²SCAN traps a hole 1.79 eV from the valence-band top, at a charge of −1. Methods can differ by half an eV or more on such a carrier, even on one structure.", "The following capture's numbers are only for information, and aren't settled, since one of its two states isn't counted as stable. At a charge of 0 the defect can capture an electron from the conduction-band bottom, which frees 2.13 eV. Its luminescence isn't settled, since with the atoms held the charge of −1 didn't stay on the defect, so these numbers are only for information. The atoms then move, by 7.6 amu^½ Å in mass-weighted distance, and give 3.04 eV to phonons, which is more than that, so it gives off no light. Of that relaxation, 0.15 eV is the correction for the cell's size, mostly for the ions' polarisation beyond it. The motion and its forces are only those within the cell. By the forces that set off that motion, the phonons' mean energy is 7 meV, and so the Huang–Rhys factor is 444. The two states' parabolas cross 0.07 eV up, which is the classical barrier to capture without light. Any error in DD-RSH-CAM's gap passes into these energies. This capture is at the level (0/−1), 2.01 eV above the valence-band top and 2.13 eV below the conduction-band bottom. That isn't among the levels above, since the state at a charge of 0 misses being stable by 0.40 eV where it comes nearest. In that state, it has 4 O at 1.67 to 1.97 Å, where Sn had 6 O at 2.06 Å (of which 2 O are now 2.51 to 2.69 Å away), and lies 0.7 Å off the site, and one O atom has moved 1.2 Å off its site, and two O have formed a bond of 1.46 Å.", "This defect has no settled list of stable charges in r²SCAN, HSE06 or DD-RSH-CAM, so the functionals aren't compared on those, or on whether it has donor or acceptor levels. Of the levels that can be compared, (+2/+1) differs most: r²SCAN, HSE06 and DD-RSH-CAM put it 28%, 39% and 52% of the way up their gaps, and differ by 24% of the gap. Levels that aren't settled in r²SCAN, HSE06 or DD-RSH-CAM are left out of this comparison, and the functionals may differ more on those. These results aren't independent: each hybrid starts from r²SCAN's structures and spins and tries no other charge, and r²SCAN takes HSE06's band edges.", "Across a series of dopants on Sn's site in this crystal, r²SCAN, HSE06 and DD-RSH-CAM only partly agree on the trend of the levels that all three give as values. Among 12 dopants, 15 pairs of those levels have the same charges and lie at least 5% of the gap apart in some functional, and all three put 10 of these pairs in the same order. That leaves out any level that one of them doesn't settle, on which they may agree less. On whether a dopant can turn positive, negative, both or neither anywhere in the gap, they agree for 8 of the 12 whose stable charges all three give."]}, "run_times": {"this_property": ["Our DFT code, r²SCAN DFPT permittivity and Born charges with their ground state (6 atoms, 192 k-points, further k-points of its own for the field's response): 23 s on 4 vCPUs (Intel Xeon 6975P-C).", "Our DFT code, RPA@r²SCAN dielectric matrix at one q-point with its ground state (6 atoms, 8 k-points, 651 empty bands, 150 eV screening cutoff): 4 s on 4 vCPUs (AMD EPYC).", "Our DFT code, DD-RSH-CAM single point (6 atoms, 175 k-points): 8 s on 16 vCPUs (AMD EPYC).", "Our DFT code, r²SCAN single point (6 atoms, 175 k-points): 2 s on 4 vCPUs (AMD EPYC).", "Our DFT code, HSE06 single point (6 atoms, 175 k-points): 9 s on 16 vCPUs (AMD EPYC).", "Our DFT code, r²SCAN single point with band energies (6 atoms, 250 k-points, bands at 4 k-points): 5 s on 4 vCPUs (AMD EPYC).", "Our DFT code, r²SCAN DFPT Γ-point phonons, permittivity and Born charges with their ground state (6 atoms, 192 k-points, further k-points of its own for the field's response): 4 s on one H100 GPU.", "pydefect, finite-size charge corrections, 46 runs: 2 to 5 s each on 4 vCPUs, summing to 2.2 min.", "Its runs, timed or not, include those on the perfect crystal, and the semilocal search for the defect's structures."]}}